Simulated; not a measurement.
{"formula": "Sr5As2OS", "space_group": "P4/mmm", "property": "surface energy and band edges", "of": {"face": "(1 0 0)", "terminations": ["Sr2As2, with Sr3OS at 2.37 Å beneath it as cut", "Sr3OS, with Sr2As2 at 2.37 Å beneath it as cut"]}, "method": {"name": "r²SCAN+rVV10 on a slab", "program": "dft"}, "notes": ["The cut breaks 11.3 Sr–As (3.29 to 3.38 Å), 3.8 Sr–S (3.35 Å) and 1.9 Sr–O (2.37 Å) bonds per nm², for the two new faces together.", "The slab's two sides differ, so its energy and stress are their means, and any pair of numbers is in the order of the terminations.", "The slab is bare and stoichiometric. A learned potential (PET-OMat) chose its cut.", "The remaining notes are on the crystal's structure and ground state.", "The gap in r²SCAN+rVV10 is typically 20 to 30% too narrow, by our tests."], "caution": "Some of these results are doubtful; see the notes after them.", "structure": {"cell": {"a": 4.734, "c": 11.2}, "sites": [["Sr", "1a", 0, 0, 0], ["Sr", "2e", 0, 0.5, 0.5], ["Sr", "2h", 0.5, 0.5, 0.2523], ["As", "2g", 0, 0, 0.2956], ["O", "1d", 0.5, 0.5, 0.5], ["S", "1c", 0.5, 0.5, 0]], "relaxed_in": "r²SCAN+rVV10", "starting_structure": "a calculated one from the Alexandria database", "slab": {"atoms": 45, "thickness_A": 23.7, "surface_cell": {"a": 4.73, "b": 11.2, "gamma": 90.0}}}, "values": {"mean_surface_energy_J_per_m2": null, "ionisation_energy_eV": null, "electron_affinity_eV": null}, "ground_state": {"method": "r²SCAN+rVV10", "program": "dft", "energy_above_hull_meV_per_atom": 66, "magnetic_order": "none"}, "notes_on_the_results": {"notes": ["As cut, the slab has an electric field inside, from a polar cut or from charge that passes between its sides, and it wasn't relaxed. Another termination of this face needn't have one. Such a field tilts a slab's levels, and makes its energy depend on its thickness. So its figures are unreliable, and none is given as a value."], "on_the_method": {"known_error": "None applies, since it gives no value."}}, "run_times": {"this_property": ["The learned potential PET-OMat, first guess at the structure, which DFT may not use (9 atoms): 8 s on 4 vCPUs (AMD EPYC).", "The learned potential PET-OMat, screening and relaxations of candidate slabs, 4 runs (at most 128 atoms): from 33 s (1 face) to 6.8 min (12 faces) on 16 vCPUs, summing to 9.5 min.", "r²SCAN+rVV10 relaxation in a fixed cell, 11 runs (cell with vacuum): from 16 s (18 atoms, 16 k-points, 6 steps) to 7.3 min (90 atoms, 16 k-points, 7 steps) on 16 vCPUs, summing to 25 min.", "r²SCAN+rVV10 relaxation in a fixed cell (9 atoms, 16 k-points, cell with vacuum, 5 steps): 19 s on 4 vCPUs (AMD EPYC).", "r²SCAN+rVV10 single point, 21 runs: from 9 s (18 atoms, 72 k-points) to 6.8 min (90 atoms, 36 k-points, cell with vacuum) on 16 vCPUs, summing to 31 min.", "r²SCAN+rVV10 single point, 10 runs: from 6 s (9 atoms, 9 k-points, cell with vacuum) to 39 s (36 atoms, 4 k-points, cell with vacuum) on 4 vCPUs, summing to 2.5 min.", "r²SCAN+rVV10 single point with band energies, 3 runs (cell with vacuum): from 16 s (18 atoms, 25 k-points, bands at 17 k-points) to 3.3 min (90 atoms, 9 k-points, bands at 12 k-points) on 16 vCPUs (AMD EPYC), summing to 4.9 min.", "r²SCAN+rVV10 single point with band energies, 2 runs (9 atoms, bands at 1 k-point): 6 s (36 k-points) and 12 s (64 k-points) on 4 vCPUs (AMD EPYC).", "HSE06 single point with band energies (9 atoms, 64 k-points, bands at 1 k-point): 15 s on 16 vCPUs (AMD EPYC).", "HSE06 single point, 5 runs (cell with vacuum): from 13 s (9 atoms, 9 k-points) to 6.3 min (54 atoms, 5 k-points) on 16 vCPUs (AMD EPYC), summing to 12 min.", "Together these used 22 vCPU-hours.", "These runs were for 6 cuts of its faces together."]}}